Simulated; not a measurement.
{"formula": "MnNi", "space_group": "Pm-3m", "property": "lattice thermal conductivity", "of": {"temperature_K": 600}, "method": {"name": "the phonons' Boltzmann equation with three-phonon, four-phonon and isotope scattering but none by electrons or spins, and wave-like tunnelling between branches, on forces from r²SCAN", "program": "The DFT code, phono3py 4.13 and FourPhonon 1.3, with our own scripts for the force constants", "known_error": "In our test on six metals, against the lattice's part in published calculations that have the electrons' scattering, three came within 15% and three were about 2 to 4 times too high, and four carbides and nitrides that we checked for their high values were 4 to 9 times too high."}, "notes": ["The conductivity is a mean over directions, for the perfect lattice as it is at 0 K, whether or not that survives to this temperature.", "The force constants were fitted to the forces in 72 randomly displaced supercells, without the long-range forces of Born charges, which need a gap.", "The forces are those of its ferromagnetic order at 0 K. Heat that the spins carry is left out, and so is their scattering of phonons.", "In r²SCAN the crystal has no gap, or one of under 0.1 eV. Heat that electrons carry, which is most of a good metal's, is left out, and so is their scattering of phonons. In our test, InAs, InSb and black phosphorus, whose calculated gaps are under 0.1 eV, came within 13% of their measured conductivities. Cu, TiC and θ-TaN came within 15% of the lattice's part in published calculations that have that scattering, but W was 4 times as high. Al was about 2 to 3.5 times as high as published even without it.", "The strongest bonds set the cubic forces' share, which says little of a loosely held atom.", "The carriers' medians are weighted by the heat that each mode carries, and that of the free path needn't be the product of the other two. These medians follow whichever modes still carry the heat, so more scattering can raise them.", "Branches are counted from the lowest at each wavevector.", "The phonons' mesh has 9,261 wavevectors, and a listed mode's share of the heat is that of all its equivalent wavevectors together. The modes nearest Γ also stand for the longer waves that the mesh misses, so their shares, and those of the lowest frequencies, depend on the mesh. The four-phonon rates are sampled at random, so the lifetime and share of a mode that is scattered mostly that way can be far off.", "Tunnelling between branches is in the conductivity, and is left out of the shares of the heat and of the medians. Tunnelling isn't calculated again for any figure in grains, with one isotope or without four-phonon scattering.", "The grains' walls are taken to scatter every phonon.", "The heat capacity and the diffusivity too are the vibrations' alone.", "The supercells' electrons are smeared by 0.2 eV, which weakens any anomaly that comes from the Fermi surface.", "Wavevectors q are in the reciprocal axes of the conventional cell.", "The remaining notes are on the crystal's structure and ground state.", "r²SCAN can give a metal moments that are too large, or that the real one lacks, and can choose the wrong order.", "r²SCAN's large moments on Mn made several metals' volumes over 5% too large in our tests."], "values": {"conductivity_W_per_m_K": 18, "isotopically_pure_conductivity_W_per_m_K": 19, "conductivity_in_100_nm_grains_W_per_m_K": 15, "lattice_thermal_diffusivity_mm2_per_s": 5.4, "isochoric_heat_capacity_MJ_per_m3_K": 3.25, "heat_carriers": {"median_free_path_nm": 14, "median_speed_km_per_s": 2.9, "median_lifetime_ps": 4.8, "percent_of_heat_capacity_that_carries_half_the_heat": 9.2}, "frequency_below_which_heat_is_carried_cm-1": {"50%": 154, "90%": 223}, "percent_of_heat_by_frequency_cm-1": {"0 to 50": 8, "50 to 75": 6, "75 to 100": 7, "100 to 125": 11, "125 to 150": 15, "150 to 175": 22, "175 to 200": 17, "200 to 225": 6, "225 to 250": 7, "over 250": 2}, "percent_of_heat_by_branch": {"1": 26, "2": 27, "3": 34, "4": 8, "5": 6, "6": 0}, "modes_that_carry_the_most_heat": [{"branch": 3, "at": "q = (1/21, 0, 0)", "equivalent_wavevectors": 6, "frequency_cm-1": 28, "speed_km_per_s": 5.1, "lifetime_ps": 74, "percent_of_heat": 2.1}, {"branch": 3, "at": "q = (1/7, 2/21, 1/21)", "equivalent_wavevectors": 48, "frequency_cm-1": 120, "speed_km_per_s": 5.4, "lifetime_ps": 5.9, "percent_of_heat": 1.1}, {"branch": 3, "at": "q = (4/21, 1/7, 1/21)", "equivalent_wavevectors": 48, "frequency_cm-1": 157, "speed_km_per_s": 4.7, "lifetime_ps": 7.3, "percent_of_heat": 1.0}, {"branch": 3, "at": "q = (4/21, 2/21, 1/21)", "equivalent_wavevectors": 48, "frequency_cm-1": 140, "speed_km_per_s": 5.0, "lifetime_ps": 6.3, "percent_of_heat": 0.9}, {"branch": 3, "at": "q = (1/21, 1/21, 0)", "equivalent_wavevectors": 12, "frequency_cm-1": 47, "speed_km_per_s": 6.0, "lifetime_ps": 12, "percent_of_heat": 0.9}, {"branch": 3, "at": "q = (4/21, 1/7, 2/21)", "equivalent_wavevectors": 48, "frequency_cm-1": 166, "speed_km_per_s": 4.5, "lifetime_ps": 6.8, "percent_of_heat": 0.8}, {"branch": 3, "at": "q = (5/21, 2/21, 1/21)", "equivalent_wavevectors": 48, "frequency_cm-1": 159, "speed_km_per_s": 4.5, "lifetime_ps": 6.3, "percent_of_heat": 0.8}, {"branch": 1, "at": "q = (2/21, 1/21, 0)", "equivalent_wavevectors": 24, "frequency_cm-1": 34, "speed_km_per_s": 4.1, "lifetime_ps": 14, "percent_of_heat": 0.7}], "heat_capacity_weighted_anharmonic_linewidth_percent_of_frequency": 0.83, "cubic_forces_at_classical_thermal_displacements_percent_of_harmonic": 19, "four_phonon_percent_of_heat_carrying_phonons_scattering": 24, "tunnelling_percent_of_conductivity": 1}, "structure": {"cell": {"a": 2.921}, "sites": [["Mn", "1a", 0, 0, 0], ["Ni", "1b", 0.5, 0.5, 0.5]], "relaxed_in": "r²SCAN", "starting_structure": "a calculated one from the Materials Project"}, "ground_state": {"method": "r²SCAN", "program": "dft", "energy_above_hull_meV_per_atom": 0, "magnetic_order": "ferromagnetic"}, "notes_on_the_results": {"notes": ["The conductivity would be 47% higher without four-phonon scattering, and 7% lower in the relaxation-time approximation.", "Our own correction for the longest sound waves, which phono3py's mesh samples poorly, gives 2% of the conductivity.", "A separate calculation of its harmonic spectrum, by frozen waves, found no imaginary mode at its own wavevectors."]}, "run_times": {"this_property": ["Drawing of randomly displaced supercells: 1 s on 4 vCPUs (AMD EPYC).", "r²SCAN single point, 76 runs (spin-polarised): from 48 s (18 atoms, 72 k-points) to 19 min (30 atoms, 120 k-points) on 16 vCPUs, summing to 3.0 h.", "phono3py and FourPhonon, phonon Boltzmann transport with three-phonon scattering and randomly sampled four-phonon processes, after a fit of force constants to given forces (2 atoms, 9,261 three-phonon q-points): 2.4 min on 16 vCPUs (AMD EPYC).", "Together these used 48 vCPU-hours."]}}